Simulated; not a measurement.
{"material": "Cu₃Se₂ on Si(111)", "family": "metallic compounds on silicon and germanium", "design": {"semiconductor": "Si", "face": "(111)", "contact": "Cu3Se2"}, "name": "Cu₃Se₂ on Si(111)", "semiconductor": "Si", "semiconductor_face": "(111)", "contact": "Cu3Se2", "contact_structure": "relaxed from COD 9009856", "contact_space_group": "P-42_1m", "spin": "none, so any magnetic order is left out", "terminating_element": null, "segregated_element": null, "method": "Periodic cells of alternating semiconductor and contact, each with two interfaces and its own orientation of the contact, which takes the strain. The learned potential PET-MAD chose each cell's endings and arrangement. Our DFT code then relaxed all but the semiconductor's middle in r²SCAN (PAW, 480 eV). A barrier joins r²SCAN's Fermi level to the bulk's HSE06 band edges through the electrostatic potential in that middle, with spin–orbit coupling in the valence edge. It and the interface energy are means of the cell's two interfaces. The interface energy is against the bulk semiconductor and the strained contact, whose strain energy is the learned potential's, at the chemical potentials given, which are in the middle of any range that is left free, and against the pure element for any added atoms. That with no reservoir has each cell at the potentials that favour it least, of those that the two crystals allow. A relaxation has settled once its forces are under 0.12 eV/Å and the next step promises under 0.03 eV, or once they are under 0.35 eV/Å and two steps have gained under 0.03 eV.", "check_against_measurements": {"summary": "This method failed its comparison with measurements on such contacts. Against published barriers of 12 compound contacts on Si and Ge, half of them sputtered nitrides and most with one reading, it was 0.30 eV off (root mean square). The difference between two contacts was 0.36 eV off, which is worse than the 0.26 eV of predicting none, and had the right sign in only 7 of 18 pairs that differ by 0.2 eV or more. Three of the nitrides, including the worst miss, had an amorphous layer at the interface, which the calculation lacks, but it fails without them too. SiGe and interface energies are unchecked. So these values are this method's, and aren't known to be a real contact's.", "properties": {}}, "notes": ["with one cell, the barrier is that of the arrangement found, and another search could give a different one", "every interface is clean and at 0 K; the search lets the outer 3 to 4 Å of each crystal mix, which for a reactive metal can take up most or all of the contact, as that may be only 11 Å thick", "the search is short and can miss the lowest arrangement, and the barriers have no image lowering or band bending", "the k-mesh is shifted to leave out the zone's centre, so states at a band's very edge aren't sampled; a negative barrier means that the Fermi level lies in the band, and its size is rough", "VASP supplied the band edges' small steps from the k-mesh to the true extrema, and the spin–orbit shift"], "electron_barrier_eV": 0.65, "hole_barrier_eV": 0.47, "hse06_band_gap_eV": 1.12, "interface_energy_J_per_m2": 0.27, "interface_energy_with_no_reservoir_J_per_m2": 0.31, "values_are": "means over the cells", "cells_without_a_result": 0, "barrier_standard_error_eV": 0.14, "barrier_standard_error_is": "from the 0.14 eV by which such a contact's cells usually scatter", "chemical_potentials_against_the_elements_eV": {"Si": 0.0, "Cu": -0.16, "Se": -0.24}, "cells": [{"contact_face": "(101)", "contact_strains_percent": [5.3, 0.4], "area_angstrom2": 51.3, "formula": "Cu22Se16Si64", "electron_barrier_eV": 0.65, "hole_barrier_eV": 0.47, "interface_energy_J_per_m2": 0.27, "k_mesh": [4, 4, 1], "largest_force_eV_per_angstrom": 0.028, "relaxation_settled": true, "thickest_mixed_layer_angstrom": 0.0, "contact_atoms": 38, "contact_atoms_over_3.6_angstrom_from_the_semiconductors": 27, "structure_from_the_learned_potential": {"lattice_angstrom": [[0.0, 6.662, 0.0], [-7.693, 0.0, 0.0], [1.198, 2.653, 38.983]], "species": ["Se", "Cu", "Cu", "Cu", "Se", "Se", "Cu", "Se", "Cu", "Si", "Si", "Si", "Si", "Si", "Si", "Si", "Si", "Si", "Si", "Si", "Si", "Si", "Si", "Si", "Si", "Si", "Si", "Si", "Si", "Si", "Si", "Si", "Si", "Si", "Si", "Si", "Si", "Si", "Si", "Si", "Si", "Si", "Si", "Si", "Si", "Si", "Si", "Si", "Si", "Si", "Si", "Si", "Si", "Si", "Si", "Si", "Si", "Si", "Si", "Si", "Si", "Si", "Si", "Si", "Si", "Si", "Si", "Si", "Si", "Si", "Si", "Si", "Si", "Cu", "Cu", "Se", "Se", "Se", "Cu", "Cu", "Cu", "Se", "Cu", "Se", "Se", "Cu", "Cu", "Cu", "Cu", "Se", "Se", "Cu", "Cu", "Se", "Se", "Cu", "Cu", "Cu", "Cu", "Se", "Se", "Cu"], "cartesian_positions_angstrom": [[-4.48, 2.434, -15.133], [-6.513, 3.856, -14.956], [-0.162, 0.042, -14.649], [-4.019, 4.744, -14.746], [-0.333, 2.326, -13.814], [-2.094, 5.637, -13.586], [-2.66, 2.928, -13.59], [-5.818, 5.884, -13.559], [-3.876, 0.764, -13.486], [-3.772, 2.188, -11.544], [-7.68, 2.229, -11.482], [-5.749, 5.558, -11.295], [-1.933, 5.54, -11.287], [-5.703, 3.279, -10.709], [-1.905, 3.289, -10.613], [-7.688, 0.021, -10.603], [-3.828, 0.041, -10.553], [-5.758, 3.317, -8.312], [-1.912, 3.326, -8.247], [-7.694, 6.678, -8.244], [-3.844, 6.671, -8.207], [-7.674, 4.44, -7.478], [-3.845, 4.432, -7.47], [-5.77, 1.12, -7.454], [-1.919, 1.116, -7.444], [-5.77, 1.11, -5.104], [0.0, 4.442, -5.104], [-1.923, 1.11, -5.104], [-3.846, 4.442, -5.104], [-3.846, 2.221, -4.318], [-5.77, 5.552, -4.318], [0.0, 2.221, -4.318], [-1.923, 5.552, -4.318], [-3.846, 2.221, -1.963], [-5.77, 5.552, -1.963], [0.0, 2.221, -1.963], [-1.923, 5.552, -1.963], [-1.923, 3.331, -1.178], [-3.846, 6.662, -1.178], [-5.77, 3.331, -1.178], [0.0, 6.662, -1.178], [-1.923, 3.331, 1.178], [-3.846, 6.662, 1.178], [-5.77, 3.331, 1.178], [0.0, 6.662, 1.178], [0.0, 4.442, 1.963], [-1.923, 1.11, 1.963], [-3.846, 4.442, 1.963], [-5.77, 1.11, 1.963], [0.0, 4.442, 4.318], [-1.923, 1.11, 4.318], [-3.846, 4.442, 4.318], [-5.77, 1.11, 4.318], [-5.77, 5.552, 5.104], [0.0, 2.221, 5.104], [-1.923, 5.552, 5.104], [-3.846, 2.221, 5.104], [-3.862, 2.225, 7.456], [-0.014, 2.221, 7.457], [-1.911, 5.555, 7.463], [-5.78, 5.545, 7.471], [-3.843, 6.66, 8.21], [-1.938, 3.33, 8.253], [-5.792, 3.315, 8.269], [-7.689, 0.018, 8.279], [-3.853, 0.004, 10.545], [-1.955, 3.312, 10.616], [-5.801, 3.246, 10.643], [-7.632, 0.039, 10.656], [-3.903, 4.445, 11.312], [-0.023, 4.452, 11.336], [-1.937, 1.088, 11.397], [-5.682, 1.053, 11.571], [-5.785, 6.358, 13.604], [-4.609, 1.943, 13.618], [-0.101, 4.776, 13.627], [-4.073, 4.532, 13.622], [-2.276, 1.212, 13.702], [-0.414, 2.502, 14.318], [-2.142, 5.603, 14.6], [-5.964, 3.749, 14.969], [-6.267, 1.366, 15.278], [-0.258, 6.331, 17.342], [-5.921, 4.864, 17.087], [-2.106, 4.951, 16.902], [-1.905, 2.733, 17.67], [-5.713, 0.718, 17.506], [-0.048, 4.125, 18.517], [-3.937, 5.607, 18.287], [-3.692, 1.434, 18.543], [-7.698, 1.657, 18.673], [-5.434, 3.131, 18.735], [-2.841, 6.573, 20.402], [-0.556, 4.975, 20.694], [-4.518, 4.76, 20.537], [-4.26, 2.294, 20.808], [-0.436, 0.757, 20.853], [-2.558, 4.137, 21.806], [-6.266, 5.905, 21.652], [-6.074, 1.537, 22.251], [-2.321, 1.651, 22.09], [-0.266, 3.021, 22.062]]}, "structure_relaxed_in_r2scan": {"lattice_angstrom": [[0.0, 6.662, 0.0], [-7.693, 0.0, 0.0], [1.175, 2.629, 38.972]], "species": ["Se", "Cu", "Cu", "Cu", "Se", "Se", "Cu", "Se", "Cu", "Si", "Si", "Si", "Si", "Si", "Si", "Si", "Si", "Si", "Si", "Si", "Si", "Si", "Si", "Si", "Si", "Si", "Si", "Si", "Si", "Si", "Si", "Si", "Si", "Si", "Si", "Si", "Si", "Si", "Si", "Si", "Si", "Si", "Si", "Si", "Si", "Si", "Si", "Si", "Si", "Si", "Si", "Si", "Si", "Si", "Si", "Si", "Si", "Si", "Si", "Si", "Si", "Si", "Si", "Si", "Si", "Si", "Si", "Si", "Si", "Si", "Si", "Si", "Si", "Cu", "Cu", "Se", "Se", "Se", "Cu", "Cu", "Cu", "Se", "Cu", "Se", "Se", "Cu", "Cu", "Cu", "Cu", "Se", "Se", "Cu", "Cu", "Se", "Se", "Cu", "Cu", "Cu", "Cu", "Se", "Se", "Cu"], "cartesian_positions_angstrom": [[-4.494, 2.448, -15.15], [-6.522, 3.87, -14.932], [-0.186, 0.044, -14.657], [-4.033, 4.768, -14.779], [-0.35, 2.327, -13.818], [-2.116, 5.648, -13.586], [-2.689, 2.953, -13.612], [-5.835, 5.898, -13.572], [-3.889, 0.782, -13.514], [-3.755, 2.184, -11.55], [-7.677, 2.219, -11.473], [-5.747, 5.539, -11.29], [-1.931, 5.523, -11.276], [-5.694, 3.261, -10.709], [-1.896, 3.276, -10.594], [-7.684, 0.008, -10.605], [-3.826, 0.026, -10.547], [-5.756, 3.312, -8.312], [-1.911, 3.326, -8.235], [-7.695, 6.674, -8.244], [-3.85, 6.67, -8.203], [-7.67, 4.436, -7.48], [-3.848, 4.428, -7.471], [-5.774, 1.117, -7.454], [-1.92, 1.111, -7.444], [-5.77, 1.11, -5.104], [0.0, 4.442, -5.104], [-1.923, 1.11, -5.104], [-3.846, 4.442, -5.104], [-3.846, 2.221, -4.318], [-5.77, 5.552, -4.318], [0.0, 2.221, -4.318], [-1.923, 5.552, -4.318], [-3.846, 2.221, -1.963], [-5.77, 5.552, -1.963], [0.0, 2.221, -1.963], [-1.923, 5.552, -1.963], [-1.923, 3.331, -1.178], [-3.846, 6.662, -1.178], [-5.77, 3.331, -1.178], [0.0, 6.662, -1.178], [-1.923, 3.331, 1.178], [-3.846, 6.662, 1.178], [-5.77, 3.331, 1.178], [0.0, 6.662, 1.178], [0.0, 4.442, 1.963], [-1.923, 1.11, 1.963], [-3.846, 4.442, 1.963], [-5.77, 1.11, 1.963], [0.0, 4.442, 4.318], [-1.923, 1.11, 4.318], [-3.846, 4.442, 4.318], [-5.77, 1.11, 4.318], [-5.77, 5.552, 5.104], [0.0, 2.221, 5.104], [-1.923, 5.552, 5.104], [-3.846, 2.221, 5.104], [-3.861, 2.227, 7.458], [-0.01, 2.221, 7.457], [-1.907, 5.552, 7.462], [-5.779, 5.546, 7.472], [-3.839, 6.658, 8.204], [-1.933, 3.326, 8.253], [-5.79, 3.315, 8.272], [-7.689, 0.017, 8.275], [-3.842, -0.011, 10.538], [-1.943, 3.296, 10.621], [-5.788, 3.224, 10.647], [-7.62, 0.026, 10.648], [-3.889, 4.43, 11.302], [-0.01, 4.439, 11.327], [-1.928, 1.063, 11.39], [-5.665, 1.027, 11.571], [-5.773, 6.38, 13.623], [-4.604, 1.955, 13.621], [-0.085, 4.79, 13.634], [-4.068, 4.55, 13.624], [-2.272, 1.208, 13.709], [-0.414, 2.509, 14.323], [-2.132, 5.595, 14.616], [-5.953, 3.758, 14.962], [-6.266, 1.373, 15.292], [-0.247, 6.359, 17.319], [-5.919, 4.873, 17.093], [-2.1, 4.948, 16.923], [-1.938, 2.717, 17.668], [-5.724, 0.763, 17.543], [-0.084, 4.129, 18.47], [-3.952, 5.614, 18.29], [-3.703, 1.432, 18.563], [-7.721, 1.667, 18.676], [-5.437, 3.155, 18.742], [-2.773, 6.519, 20.401], [-0.568, 5.002, 20.661], [-4.526, 4.772, 20.531], [-4.261, 2.312, 20.804], [-0.405, 0.788, 20.878], [-2.571, 4.142, 21.77], [-6.279, 5.885, 21.68], [-6.093, 1.544, 22.229], [-2.326, 1.666, 22.062], [-0.268, 3.073, 22.059]]}}], "run_times": ["structure search with the learned potential PET-MAD (102 atoms): 675 s on 16 vCPUs (AMD EPYC).", "r²SCAN relaxation in our DFT code (102 atoms): 136 s on 16 vCPUs (Intel Xeon).", "r²SCAN single point in our DFT code (102 atoms): 231 s on 16 vCPUs (AMD EPYC)."]}